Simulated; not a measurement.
{"property": "segregation of a dopant, solute or vacancy to a planar fault", "host": "Rh", "host_structure": "fcc", "fault": "coherent twin boundary on (1 1 1)", "guest": "Li on a site of Rh", "series": ["Guests on sites of Rh at the coherent twin boundary on (1 1 1) in fcc Rh"], "definition": "A segregation energy is that of the cell with the guest at a site, less that with it at the reference, 8.8 Å from the fault's middle. A negative one means that the fault binds the guest.", "method": "r²SCAN, with plane waves and PAW, in a fixed periodic cell of 192 sites, in which the faults lie 18 Å apart and the guest 9.3 Å from its images. The learned potential PET-MAD, which knows no charge, relaxed 15 starts, with the guest or its neighbours pushed off each site. r²SCAN relaxed every atom, from each ideal site, keeping each start's symmetry. The plane waves faded out smoothly about a cutoff of 450 eV, with Gaussian smearing of 0.2 eV, and energies are taken to zero width. It was relaxed on 4×4×1 k-points, and its energy is on 7×7×2. The DFT code's search for lower electronic states ran on each final structure, on the coarser mesh, and included magnetic ones. PBEsol and RPBE repeated the main sites as single points on r²SCAN's structures, at 360 and 360 eV. The structures were scaled by 0.995 for PBEsol and 1.014 for RPBE, which brings the pure host to that functional's own volume. There is no spin–orbit coupling, and no vibration or temperature. Neighbours are listed out to 3.28 Å, or to 1.22 times the nearest one's distance if that is more.", "known_errors": "No segregation energy has been checked directly. The changes that they imply in an intrinsic fault's energy missed their check against four measured alloys of Cu and Ag, with 5 to 10% of solute: all fell, as measured, but the median error was 75% (8 mJ/m²), and the three of Cu fell too far. Wider or longer cells, or denser k-meshes, moved the energies of ten substitutional solutes in nonmagnetic elemental metals by 0.005 eV (5%) on average, and at most by 0.02. Larger cells weren't tried in compounds. A search with three times the starts and no symmetry changed one of 13 cases drawn at random, none of them an interstitial, by over 0.01 eV. That was Ni in TiN, by 0.06, which can leave its site in several directions. A metal's expansion is an estimate, corrected by the finer mesh's stress and a guessed stiffness, and can differ by 0.05 Å from its relaxed structure's.", "segregation_energy_on_the_site_nearest_the_fault's_middle_eV": {"r2SCAN": -0.123, "PBEsol": -0.135, "RPBE": -0.115}, "agreement": "The methods agree on the sign. They span 0.02, or 16% of their mean size.", "sites": [{"height_ang": 0.0, "segregation_energy_eV": {"r2SCAN": -0.123, "PBEsol": -0.135, "RPBE": -0.115}, "r2SCAN": {"without_the_guest": {"stacking": "hexagonal", "neighbours_ang": "6 Rh at 2.688, 6 Rh at 2.693", "bader_charge_e": -0.01}, "neighbours_ang": "12 Rh at 2.675", "move_off_the_site_ang": 0.0, "bader_charge_e": 0.85, "segregation_on_the_coarser_mesh_eV": -0.127}}, {"height_ang": -2.2, "segregation_energy_eV": {"r2SCAN": -0.096, "PBEsol": -0.08, "RPBE": -0.074}, "r2SCAN": {"without_the_guest": {"stacking": "cubic", "neighbours_ang": "3 Rh at 2.682, 6 Rh at 2.688, 3 Rh at 2.693", "bader_charge_e": 0.01}, "neighbours_ang": "6 Rh at 2.664, 3 Rh at 2.673, 3 Rh at 2.681", "move_off_the_site_ang": 0.01, "bader_charge_e": 0.85, "segregation_on_the_coarser_mesh_eV": -0.115}}, {"height_ang": -4.39, "segregation_energy_eV": {"r2SCAN": 0.01}, "r2SCAN": {"without_the_guest": {"stacking": "cubic", "neighbours_ang": "3 Rh at 2.682, 9 Rh at 2.688", "bader_charge_e": 0.0}, "neighbours_ang": "6 Rh at 2.668, 6 Rh at 2.675", "move_off_the_site_ang": 0.01, "bader_charge_e": 0.85, "segregation_on_the_coarser_mesh_eV": 0.006}}, {"height_ang": -6.58, "segregation_energy_eV": {"r2SCAN": 0.008}, "r2SCAN": {"without_the_guest": {"stacking": "cubic", "neighbours_ang": "12 Rh at 2.688", "bader_charge_e": 0.0}, "neighbours_ang": "6 Rh at 2.668, 6 Rh at 2.680", "move_off_the_site_ang": 0.0, "bader_charge_e": 0.85, "segregation_on_the_coarser_mesh_eV": -0.003}}, {"height_ang": -8.78, "role": "the reference", "stands_at_eV": 0.0, "r2SCAN": {"without_the_guest": {"stacking": "cubic", "neighbours_ang": "12 Rh at 2.688", "bader_charge_e": 0.0}, "neighbours_ang": "6 Rh at 2.669, 6 Rh at 2.680", "move_off_the_site_ang": 0.0, "bader_charge_e": 0.85}}], "change_in_the_fault's_energy_for_each_percent_of_those_sites_mJ_per_m2": {"about": "It's an estimate for dilute guests spread at random, with no segregation. One part sums the energies on the 5 atomic planes of Rh nearest the fault, and is uncertain by about 1.0, from the reference alone. The other is from the fault's own stress, as each per cent changes the lattice by −0.047%, taken as alike along all axes.", "r2SCAN": -7.2, "its_parts": {"from_the_sites": -7.6, "from_the_lattice": 0.3}}, "relaxation_volume_at_the_reference_from_the_cell's_pressure_r2SCAN_ang3": -1.9, "clean_fault_r2SCAN": {"energy_mJ_per_m2": 118, "expansion_along_the_normal_ang": 0.0, "volume_for_each_site_ang3": 13.73}, "perfect_crystal_r2SCAN": {"space_group": "Fm-3m (225)", "unstrained_cell_to_which_the_indices_refer": {"a_ang": 3.801, "b_ang": 3.801, "c_ang": 3.801, "alpha": 90.0, "beta": 90.0, "gamma": 90.0}, "bulk_modulus_at_fixed_shape_and_sites_GPa": 281}, "structures_r2SCAN": {"about": "The atoms are those nearest the guest, in Å from it, with z along the fault's normal.", "cell_ang": [[8.063, -4.655, 0.0], [0.0, 9.311, 0.0], [0.0, 0.0, 35.118]], "at_a_height_of_0.0_ang": ["Li 0.000 0.000 0.000", "Rh -1.337 0.772 -2.184", "Rh -1.337 0.772 2.184", "Rh 0.000 -1.544 -2.184", "Rh 0.000 -1.544 2.184", "Rh 1.337 0.772 -2.184", "Rh 1.337 0.772 2.184", "Rh 1.335 2.319 0.000", "Rh 2.676 -0.003 0.000", "Rh -1.341 -2.316 0.000", "Rh 1.341 -2.316 0.000", "Rh -2.676 -0.003 0.000", "Rh -1.335 2.319 0.000", "Rh -2.675 -1.544 -2.188", "Rh -2.675 -1.544 2.188", "Rh 2.675 -1.544 -2.188", "Rh 2.675 -1.544 2.188", "Rh 0.000 3.089 -2.188", "Rh 0.000 3.089 2.188", "Rh -1.342 -0.775 -4.378", "Rh -1.342 -0.775 4.378", "Rh 0.000 1.550 -4.378", "Rh 0.000 1.550 4.378", "Rh 1.342 -0.775 -4.378", "Rh 1.342 -0.775 4.378", "Rh 4.028 0.778 -2.193", "Rh 4.028 0.778 2.193", "Rh -2.688 3.099 -2.193", "Rh -2.688 3.099 2.193", "Rh -1.340 -3.878 -2.193"], "at_the_reference": ["Li 0.000 0.000 0.000", "Rh 1.334 2.311 0.000", "Rh 2.669 0.000 0.000", "Rh -1.334 -2.311 0.000", "Rh 1.334 -2.311 0.000", "Rh -2.669 0.000 0.000", "Rh -1.334 2.311 0.000", "Rh 1.339 0.773 -2.189", "Rh -1.339 -0.773 2.189", "Rh 1.339 -0.773 2.189", "Rh 0.000 -1.546 -2.189", "Rh 0.000 1.546 2.189", "Rh -1.339 0.773 -2.189", "Rh 2.676 1.545 2.182", "Rh -2.676 -1.545 -2.182", "Rh 0.000 -3.090 2.182", "Rh 2.676 -1.545 -2.182", "Rh -2.676 1.545 2.182", "Rh 0.000 3.090 -2.182", "Rh 1.342 0.775 4.387", "Rh -1.342 -0.775 -4.387", "Rh 0.000 -1.550 4.387", "Rh 1.342 -0.775 -4.387", "Rh -1.342 0.775 4.387", "Rh 0.000 1.550 -4.387", "Rh -4.030 -0.779 2.191", "Rh 2.690 3.101 -2.191", "Rh -2.690 -3.101 2.191", "Rh 4.030 0.779 -2.191", "Rh -1.340 -3.880 -2.191"]}, "run_times": ["r²SCAN relaxation of the perfect crystal, in the DFT code (1 atoms): 13 s on 8 vCPUs (AMD EPYC).", "r²SCAN relaxation of a fault, with single points of it and of the perfect crystal, in the DFT code (16 atoms): 461 s on 16 vCPUs (AMD EPYC).", "a search of a guest's sites and forms on the learned potential PET-MAD (192 atoms): 65 s on 16 vCPUs (Intel Xeon).", "r²SCAN runs of the wide cell without a guest, in the DFT code, 2 runs (192 atoms): 111 to 958 s each on 16 vCPUs (AMD EPYC).", "r²SCAN relaxation and single point of a guest at one site, in the DFT code, 5 runs (192 atoms): 1,499 to 5,972 s each on 32 vCPUs (AMD EPYC, Intel Xeon).", "PBEsol search for the perfect crystal's volume, in the DFT code (1 atoms): 7 s on 8 vCPUs (AMD EPYC).", "PBEsol single points on r²SCAN's structures, in the DFT code, 3 runs (192 atoms): 1,538 to 3,699 s each on 16 vCPUs (AMD EPYC 9755, Intel Xeon).", "RPBE search for the perfect crystal's volume, in the DFT code (1 atoms): 8 s on 8 vCPUs (AMD EPYC).", "RPBE single points on r²SCAN's structures, in the DFT code, 3 runs (192 atoms): 1,605 to 3,725 s each on 16 vCPUs (AMD EPYC 9755, Intel Xeon)."]}